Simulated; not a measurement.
{"formula": "Ba2CuF6", "space_group": "I4/mmm", "property": "surface energy and band edges", "of": {"face": "(1 0 2)", "termination": "half a plane of F, with Ba at 0.17 Å beneath it as cut"}, "method": {"name": "r²SCAN on a slab, with HSE06 for the band edges that are marked so", "program": "dft", "known_error": "Magnets with a gap are untested, and on ten faces of other crystals ionisation energies were on average 0.8 eV too low in r²SCAN and 0.4 eV off in HSE06, and up to 1.7 and 1.1 too low."}, "notes": ["The slab was started in the crystal's magnetic order, and no other was tried at the face.", "The band edges are the crystal's own, and leave out the face's states in the gap.", "The moments are sizes, for each element's outermost atoms, however deep those lie. Each is within a sphere whose radius is about 0.4 of its atom's shortest bond, so a change in that bond at the face changes the value by that alone.", "The cut leaves half of one plane on each side, and a face that ends in a whole plane can have very different values.", "The cut breaks 27.4 Ba–F (2.61 to 3.09 Å) and 4.1 Cu–F (1.85 to 2.09 Å) bonds per nm², for the two new faces together.", "The slab's atoms weren't shaken in DFT, so any distortion that orders the orbitals at the face may have been missed. In our tests with a U on six faces whose ions have a choice of orbitals, shaking lowered two surface energies, by 12 and 23%.", "The slab is bare and stoichiometric. A learned potential (PET-OMat) chose its cut and starting positions, from which r²SCAN relaxed it, with its middle held. A reconstruction may have been missed.", "The remaining notes are on the crystal's structure and ground state.", "A measured crystal that otherwise matches it is reported with a distortion to a lower symmetry, which the calculated one lacks.", "A real form can lie above another if it is made at high pressure or temperature. DFT can also misrank two forms, as r²SCAN puts rutile above anatase, and hcp Co above bcc.", "r²SCAN can choose the wrong magnetic order, or give one to a crystal that really has none."], "caution": "Some of these results are doubtful; see the notes after them.", "structure": {"cell": {"a": 4.181, "c": 15.354}, "sites": [["Ba", "4e", 0, 0, 0.352], ["Cu", "2a", 0, 0, 0], ["F", "4c", 0, 0.5, 0], ["F", "4d", 0, 0.5, 0.25], ["F", "4e", 0, 0, 0.1206]], "relaxed_in": "r²SCAN", "starting_structure": "a calculated one from the Materials Project", "slab": {"atoms": 162, "thickness_A": 16.5, "surface_cell": {"a": 8.35, "b": 17.98, "gamma": 76.6}}}, "values": {"surface_energy_J_per_m2": 0.56, "ionisation_energy_eV": 5.47, "electron_affinity_eV": 4.77, "ionisation_energy_hse06_eV": 7.03, "electron_affinity_hse06_eV": 3.24, "gap_at_face_eV": 0.27, "empty_surface_states_below_conduction_bottom_eV": 0.44, "tensile_surface_stress_averaged_over_directions_N_per_m": 0.7, "outer_atoms_move_out_from_slab_middle_A": {"F": {"least": -0.83, "greatest": -0.39}}, "moment_within_spheres_of_topmost_atoms_μB": {"Cu": 0.7}, "their_moment_within_spheres_in_the_crystal_μB": {"Cu": 0.74}}, "ground_state": {"method": "r²SCAN", "program": "dft", "energy_above_hull_meV_per_atom": 12, "magnetic_order": "antiferromagnetic"}, "notes_on_the_results": {"notes": ["Relaxing forms new Cu–F bonds of 1.85 Å in place of severed ones.", "It moves F atoms by up to 2.7 Å, so the values are of a face that has rearranged, and may no longer end as it was cut.", "The surface energy isn't converged with thickness, or else the two slabs' spins or orbitals are in different states: a thinner slab gives 0.61 J/m².", "Relaxed in a learned potential, the crystal itself gains a little by distorting, which may have lowered this surface energy by up to 0.03 J/m².", "The surface stress isn't converged with thickness: a thinner slab gives 1.0 N/m.", "Another cut of this face, which the learned potential puts about as low or lower, wasn't calculated to the end or failed a check.", "The remaining notes are on the crystal's structure and ground state.", "The crystal lies 12 meV per atom above another structure of this formula, a measured one (COD 7221242) in space group Cmce.", "Without a U, the gap in r²SCAN of a compound with moments on an open d shell can be several times too narrow."]}, "run_times": {"this_property": ["The learned potential PET-OMat, first guess at the structure, which DFT may not use (18 atoms): 8 s on 4 vCPUs (AMD EPYC).", "The learned potential PET-OMat, screening and relaxations of candidate slabs, 8 runs: from 10 s (at most 96 atoms) to 5.3 min (at most 96 atoms, 10 faces) on 16 vCPUs, summing to 18 min.", "r²SCAN single point, 17 runs (spin-polarised): from 28 s (18 atoms, 147 k-points) to 17 min (216 atoms, 8 k-points, cell with vacuum) on 16 vCPUs, summing to 92 min.", "r²SCAN single point, 4 runs (spin-polarised, cell with vacuum): from 10 min (216 atoms, 8 k-points) to 33 min (216 atoms, 21 k-points) on 32 vCPUs, summing to 80 min.", "r²SCAN relaxation in a fixed cell, 6 runs (spin-polarised, cell with vacuum): from 68 s (36 atoms, 18 k-points, 5 steps) to 8.2 min (108 atoms, 15 k-points, 7 steps) on 16 vCPUs (AMD EPYC), summing to 25 min.", "r²SCAN relaxation in a fixed cell, 2 runs (spin-polarised, cell with vacuum, 8 steps): 7.3 min (216 atoms, 3 k-points) and 9.8 min (162 atoms, 15 k-points) on 32 vCPUs (AMD EPYC).", "HSE06 single point with band energies (18 atoms, 36 k-points, bands at 1 k-point, spin-polarised): 60 s on 16 vCPUs (AMD EPYC).", "r²SCAN single point with band energies (18 atoms, 36 k-points, bands at 1 k-point, spin-polarised): 20 s on 4 vCPUs (AMD EPYC).", "r²SCAN single point with band energies, 2 runs (spin-polarised): 15 s (18 atoms, 80 k-points, bands at 1 k-point) and 22 min (162 atoms, 28 k-points, bands at 17 k-points, cell with vacuum) on 16 vCPUs (AMD EPYC).", "r²SCAN single point with band energies (216 atoms, 8 k-points, bands at 11 k-points, spin-polarised, cell with vacuum): 21 min on 32 vCPUs (Intel Xeon).", "HSE06 single point (36 atoms, 15 k-points, spin-polarised, cell with vacuum): 3.7 min on 16 vCPUs (AMD EPYC).", "HSE06 single point (108 atoms, 6 k-points, spin-polarised, cell with vacuum): 11 min on 32 vCPUs (AMD EPYC).", "Together these used 112 vCPU-hours.", "These runs were for 6 cuts of its faces together."]}}